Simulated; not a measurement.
{"formula": "CaPd5Bi2", "space_group": "I4/mmm", "property": "Bader charges", "method": {"name": "r²SCAN, with Bader's analysis of the density", "program": "our DFT code", "known_error": "In our tests on over 100 crystals, our DFT code's and VASP's mean charges of an element differed by 0.01 e in the median, and by about 0.3 e at most, in perchlorates, where our DFT code's match a calculation with all the electrons."}, "notes": ["Sites are numbered by element in the order of the structure's list, and are given only where an element's atoms differ by 0.05 e or more.", "A Bader charge is not an oxidation state: in a salt it's usually smaller, and in an alloy it also counts how the atoms share the space.", "Our own script averages the atoms' charges, and gives any maximum of the density on a bond between two like atoms of a non-metal or metalloid to those atoms.", "Electrons between the atoms, as in an electride, count as an atom's unless the density has a maximum there.", "The values leave out spin–orbit coupling."], "values": {"mean_charges_e": {"Ca": 1.37, "Pd": -0.43, "Bi": 0.4}, "charges_of_unlike_sites_e": {"Pd1": -0.33, "Pd2": -0.46}, "mean_basin_volumes_Å3": {"Ca": 12.4, "Pd": 19.6, "Bi": 21.8}}, "structure": {"cell": {"a": 5.061, "c": 12.023}, "sites": [["Ca", "2a", 0, 0, 0], ["Pd", "2b", 0, 0, 0.5], ["Pd", "8g", 0, 0.5, 0.1224], ["Bi", "4e", 0, 0, 0.2707]], "relaxed_in": "r²SCAN", "starting_structure": "a calculated one from the Alexandria database"}, "ground_state": {"method": "r²SCAN", "program": "our DFT code", "energy_above_hull_meV_per_atom": 83, "magnetic_order": "none"}, "run_times": {"this_property": ["Our DFT code, r²SCAN single point with Bader charges (8 atoms, 576 k-points): 23 s on 4 vCPUs (Intel Xeon)."]}}